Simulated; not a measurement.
{"formula": "Ba14SrMg", "space_group": "Amm2", "property": "magnetic ground state among collinear orders", "method": {"name": "r²SCAN", "program": "dft", "known_error": "On metals with no moment on V to Ni or in an f shell in our tests, it told rightly whether a magnet has a net moment or is an antiferromagnet in 4 of 7, gave moments to 7 of 18 that have no magnetic order, and made weak magnets' moments several times too large. Its competing phases and elements may have used any of our builds. Put on one zero, their energies agreed within 0.13 meV per atom in nine of ten, but about one magnetic run in fifty ended in another state."}, "notes": ["The moments are spins alone, and a site's is that within a sphere whose radius is about 0.4 of its atom's shortest bond.", "A label such as Ba2 counts that element's sites, in the structure's order."], "caution": "Some of these results are doubtful; see the notes after them.", "values": {"magnetic_order": "ferromagnetic", "kind_of_order_is_decided_in_this_method": false, "net_moment_μB_per_formula_unit": 0.08, "magnetisation_T": 0.001, "site_moments_μB": {"Ba2": -0.03, "Mg": -0.1}, "spin_polarisation_at_fermi_level_percent": -9, "list_of_orders": [{"order": "weak moments", "energy_meV_per_magnetic_atom": 0}, {"order": "no moments", "energy_meV_per_magnetic_atom": 786}]}, "structure": {"cell": {"a": 14.127, "b": 9.656, "c": 14.632}, "sites": [["Ba", "2a", 0, 0, 0], ["Ba", "2a", 0, 0, 0.4991], ["Ba", "4c", 0.2453, 0, 0.2317], ["Ba", "4c", 0.2562, 0, 0.7396], ["Ba", "4d", 0, 0.2449, 0.7493], ["Ba", "4e", 0.5, 0.2453, 0.282], ["Ba", "8f", 0.2672, 0.2376, 0.4899], ["Sr", "2b", 0.5, 0, 0.0352], ["Mg", "2b", 0.5, 0, 0.548]], "relaxed_in": "r²SCAN", "starting_structure": "a calculated one from the Alexandria database"}, "ground_state": {"method": "r²SCAN", "program": "dft", "energy_above_hull_meV_per_atom": 11}, "notes_on_the_results": {"notes": ["By their coarse meshes of k-points, the list's energies can be several meV off.", "The polarisation is averaged over about 0.1 eV, and is negative since it favours the minority spin.", "The crystal's relaxation moved far from the starting structure.", "The magnetic order is undecided, since no order with opposed spins was tried. The values are for parallel spins. DFT often gives a metal weak moments that the real one lacks, so this one's may not be real.", "This is the lowest state found from two collinear starts. The list's distances and energies, per Mg, are from rougher runs with fewer k-points, on the structure relaxed from parallel spins. With the two compared states relaxed and with the full k-points, the best other state, which has no moments, lies 635 meV per Mg higher."]}}